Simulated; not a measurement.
{"formula": "LaSc3(BO3)4", "space_group": "C2/c", "property": "lattice thermal conductivity", "of": {"temperature_K": 300}, "method": {"name": "the phonons' Boltzmann equation with three-phonon, four-phonon and isotope scattering, and wave-like tunnelling between branches, on forces from r²SCAN", "program": "The DFT code, phono3py 4.13 and FourPhonon 1.3, with our own scripts for the force constants", "known_error": "In our test of r²SCAN near 300 K on 44 crystals that are bonded in three dimensions, it lay typically 13% above single crystals' measured values and 50% above polycrystals', and one in ten was off by a factor of 2."}, "notes": ["The conductivity is a mean over directions, for the perfect lattice as it is at 0 K, whether or not that survives to this temperature.", "The force constants were fitted to the forces in 70 randomly displaced supercells, with Born charges found by perturbation theory with r²SCAN.", "The strongest bonds set the cubic forces' share, which says little of a loosely held atom.", "The carriers' medians are weighted by the heat that each mode carries, and that of the free path needn't be the product of the other two. These medians follow whichever modes still carry the heat, so more scattering can raise them.", "Branches are counted from the lowest at each wavevector.", "The phonons' mesh has 150 wavevectors, and a listed mode's share of the heat is that of all its equivalent wavevectors together. The modes nearest Γ also stand for the longer waves that the mesh misses, so their shares, and those of the lowest frequencies, depend on the mesh. The four-phonon rates are sampled at random, so the lifetime and share of a mode that is scattered mostly that way can be far off.", "Tunnelling between branches is in the conductivity, and is left out of the shares of the heat and of the medians.", "An element's sites are numbered in the order in which the structure lists them.", "Wavevectors q are in the reciprocal axes of the conventional cell.", "The remaining notes are on the crystal's structure and ground state.", "The gap in r²SCAN is typically 20 to 30% too narrow, by our tests."], "values": {"conductivity_W_per_m_K": 3.0, "conductivity_by_axis_W_per_m_K": {"a": 3.0, "b": 3.6, "c": 2.4}, "principal_conductivities_W_per_m_K": [2.4, 3.1, 3.6], "isotopically_pure_conductivity_W_per_m_K": 3.1, "conductivity_in_100_nm_grains_W_per_m_K": 2.7, "conductivity_by_axis_within_one_100_nm_grain_W_per_m_K": {"a": 2.7, "b": 3.2, "c": 2.1}, "frequency_below_which_heat_is_carried_in_100_nm_grains_cm-1": {"50%": 103, "90%": 291}, "percent_of_heat_by_the_lowest_three_branches_in_100_nm_grains": 30, "lattice_thermal_diffusivity_mm2_per_s": 1.3, "isochoric_heat_capacity_MJ_per_m3_K": 2.38, "heat_carriers": {"median_free_path_nm": 6.6, "median_speed_km_per_s": 2.3, "median_lifetime_ps": 2.9, "percent_of_heat_capacity_that_carries_half_the_heat": 2.6}, "frequency_below_which_heat_is_carried_cm-1": {"50%": 90, "90%": 275}, "percent_of_heat_by_frequency_cm-1": {"0 to 50": 26, "50 to 100": 29, "100 to 150": 16, "150 to 200": 11, "200 to 250": 6, "250 to 300": 4, "300 to 350": 2, "350 to 400": 1, "over 400": 4}, "percent_of_heat_by_branch": {"1": 15, "2": 18, "3": 3, "4": 6, "5": 4, "6": 4, "7 to 120": 50}, "modes_that_carry_the_most_heat": [{"branch": 2, "at": "q = (0, 1/5, 0)", "equivalent_wavevectors": 2, "frequency_cm-1": 33, "speed_km_per_s": 4.6, "lifetime_ps": 20, "percent_of_heat": 3.1}, {"branch": 2, "at": "q = (1/5, 1/5, 0)", "equivalent_wavevectors": 4, "frequency_cm-1": 43, "speed_km_per_s": 3.5, "lifetime_ps": 13, "percent_of_heat": 2.8}, {"branch": 4, "at": "q = (0, 1/5, 0)", "equivalent_wavevectors": 2, "frequency_cm-1": 57, "speed_km_per_s": 7.0, "lifetime_ps": 7.2, "percent_of_heat": 2.5}, {"branch": 2, "at": "q = (1/5, 0, 0)", "equivalent_wavevectors": 2, "frequency_cm-1": 41, "speed_km_per_s": 4.0, "lifetime_ps": 15, "percent_of_heat": 2.5}, {"branch": 2, "at": "q = (1/5, 0, −1/3)", "equivalent_wavevectors": 2, "frequency_cm-1": 43, "speed_km_per_s": 3.7, "lifetime_ps": 14, "percent_of_heat": 2.2}, {"branch": 1, "at": "q = (1/5, 0, 0)", "equivalent_wavevectors": 2, "frequency_cm-1": 35, "speed_km_per_s": 3.8, "lifetime_ps": 14, "percent_of_heat": 2.0}, {"branch": 7, "at": "q = (0, 0, 1/3)", "equivalent_wavevectors": 2, "frequency_cm-1": 76, "speed_km_per_s": 4.9, "lifetime_ps": 6.9, "percent_of_heat": 2.0}, {"branch": 2, "at": "q = (0, 1/5, 1/3)", "equivalent_wavevectors": 4, "frequency_cm-1": 47, "speed_km_per_s": 3.5, "lifetime_ps": 8.6, "percent_of_heat": 1.9}], "heat_capacity_weighted_anharmonic_linewidth_percent_of_frequency": 2.0, "cubic_forces_at_classical_thermal_displacements_percent_of_harmonic": 13, "four_phonon_percent_of_heat_carrying_phonons_scattering": 20, "tunnelling_percent_of_conductivity": 23}, "measured": ["Measured: thermal conductivity 3.2 W/(m K) (monoclinic, single crystal, 300 K, undoped)."], "structure": {"cell": {"a": 7.732, "b": 9.886, "c": 12.071, "beta": 105.32}, "sites": [["La", "4e", 0, 0.0372, 0.25], ["Sc", "4e", 0, 0.575, 0.25], ["Sc", "8f", 0.0487, 0.2509, 0.5258], ["B", "8f", 0.2014, 0.3056, 0.2258], ["B", "8f", 0.246, 0.025, 0.0002], ["O", "8f", 0.0684, 0.24, 0.1468], ["O", "8f", 0.0994, 0.0922, 0.9334], ["O", "8f", 0.11, 0.4063, 0.9313], ["O", "8f", 0.1634, 0.2717, 0.7061], ["O", "8f", 0.2025, 0.4428, 0.2417], ["O", "8f", 0.245, 0.1145, 0.4935]], "relaxed_in": "r²SCAN", "starting_structure": "a measured one from the Crystallography Open Database"}, "ground_state": {"method": "r²SCAN", "program": "dft", "energy_above_hull_meV_per_atom": 0, "magnetic_order": "none"}, "notes_on_the_results": {"notes": ["The direction of the lowest principal value lies 5° from c.", "The conductivity would be 24% higher without four-phonon scattering, and 1% lower in the relaxation-time approximation.", "Our own correction for the longest sound waves, which phono3py's mesh samples poorly, gives 9% of the conductivity.", "The grains' walls are taken to scatter every phonon. The conductivity in grains includes 0.71 W/(m K) of tunnelling, which was calculated again with the walls' scattering added to the modes' widths. The values by axis within one grain include tunnelling.", "Tunnelling isn't calculated again for the mean values without four-phonon scattering and with one isotope of each element, but is held at 0.71 W/(m K).", "By the fitted force constants, the lowest optical mode at Γ is 44 cm⁻¹, with 45% of its kinetic energy on O (11% on O4), 33% on La and 18% on Sc (18% on Sc2); and the lowest mode of the waves that double the cell, at q = (0, 0, 1/2), is 33 cm⁻¹, with 51% of its kinetic energy on La, 28% on O and 17% on Sc. Under 40 cm⁻¹ the fit can be off by tens of cm⁻¹, and can hide a weak instability. A mode can be low because its atoms are heavy, so these shares needn't show which atom is held most loosely.", "A separate calculation of its harmonic spectrum, by frozen waves, found no imaginary mode at its own wavevectors.", "The remaining notes are on the crystal's structure and ground state.", "The crystal's relaxation began in space group Cc with 40 atoms in the primitive cell, and ended within 0.03 Å of the higher symmetry of space group C2/c."]}, "run_times": {"this_property": ["Drawing of randomly displaced supercells: 6 s on 4 vCPUs (AMD EPYC).", "r²SCAN single point, 74 runs: from 6 s (120 atoms, 2 k-points) to 94 s (200 atoms, 6 k-points) on 16 vCPUs, summing to 26 min.", "r²SCAN DFPT permittivity and Born charges with their ground state (40 atoms, 24 k-points, further k-points of its own for the field's response): 39 s on 16 vCPUs (Intel Xeon).", "phono3py and FourPhonon, phonon Boltzmann transport with three-phonon scattering and randomly sampled four-phonon processes, after a fit of force constants to given forces (40 atoms, 150 three-phonon q-points): 15 min on 16 vCPUs (AMD EPYC).", "Together these used 11 vCPU-hours."]}}